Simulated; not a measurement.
{"formula": "AgSb2F12", "space_group": "P-1", "property": "electronic permittivity and Born charges", "method": {"name": "HSE06 perturbation theory, with the ions held, on the structure from r²SCAN+rVV10, in its magnetic order", "program": "dft", "known_error": "In our tests of HSE06 on 15 magnetic insulators, beside four in which it gave no value or didn't finish, the electronic permittivity was typically 6% from the measured one, and no crystal's mean error was much over 10%, except in two compounds of Eu, whose values were 20 and 51% too high, but no tested crystal was made of layers or chains or had a moment on a 4d or 5d metal."}, "notes": ["The indices and the reflectance, at normal incidence, hold well below the gap and above the vibrations, and the polarisability is by Clausius and Mossotti's relation. A single permittivity is a mean over directions, and the single index and the reflectance follow from the mean electronic permittivity. The principal indices are listed lowest first, and the birefringence is their spread.", "Tensors have x along a and y in the plane of a and b, and a Born tensor is that of the atom at its site's listed position, with a row for each direction of the field. An element's sites are numbered in the structure's order.", "The structure's stability wasn't tested in HSE06.", "The values leave out spin–orbit coupling.", "The remaining notes are on the crystal's structure and ground state.", "Without a U, the gap in r²SCAN+rVV10 of a compound with moments on an open d shell can be several times too narrow.", "r²SCAN+rVV10 can choose the wrong magnetic order, or give one to a crystal that really has none."], "caution": "Some of these results are doubtful; see the notes after them.", "values": {"electronic_permittivity": 2.29, "refractive_index": 1.51, "principal_refractive_indices": [1.458, 1.533, 1.549], "birefringence": 0.091, "reflectance_below_the_gap": 0.042, "electronic_polarisability_Å3_per_formula_unit": 14.7, "electronic_permittivity_tensor": [[2.27, 0.04, -0.1], [0.04, 2.39, 0.04], [-0.1, 0.04, 2.22]], "born_charges_e": [{"site": "Ag", "mean": 2.41, "tensor": [[2.35, 0.16, -0.11], [0.04, 2.84, 0.08], [-0.51, 0.04, 2.03]]}, {"site": "Sb", "mean": 4.36, "tensor": [[4.16, 0.04, -0.49], [0.3, 4.39, -0.01], [0.15, 0.17, 4.52]]}, {"site": "F1", "mean": -0.8, "tensor": [[-0.89, 0.16, 0.05], [0.18, -0.84, -0.06], [-0.03, -0.03, -0.68]]}, {"site": "F2", "mean": -0.81, "tensor": [[-0.74, -0.18, -0.04], [-0.18, -0.85, -0.1], [-0.13, -0.18, -0.83]]}, {"site": "F3", "mean": -1.08, "tensor": [[-1.08, -0.5, 0.57], [-0.51, -1.03, 0.59], [0.39, 0.39, -1.11]]}, {"site": "F4", "mean": -1.08, "tensor": [[-0.67, 0.03, 0.01], [-0.06, -1.52, -0.73], [-0.06, -0.63, -1.04]]}, {"site": "F5", "mean": -0.81, "tensor": [[-0.7, -0.05, 0.21], [-0.06, -0.69, 0.07], [0.19, 0.12, -1.04]]}, {"site": "F6", "mean": -0.99, "tensor": [[-1.25, 0.41, -0.25], [0.32, -0.88, 0.2], [-0.24, 0.15, -0.83]]}]}, "structure": {"cell": {"a": 5.01, "b": 5.343, "c": 8.515, "alpha": 76.81, "beta": 89.74, "gamma": 68.05}, "sites": [["Ag", "1a", 0, 0, 0], ["Sb", "2i", 0.2392, 0.5262, 0.7273], ["F", "2i", 0.1507, 0.2515, 0.2742], ["F", "2i", 0.1736, 0.2762, 0.6274], ["F", "2i", 0.1991, 0.2896, 0.9352], ["F", "2i", 0.3068, 0.7428, 0.8704], ["F", "2i", 0.3091, 0.7527, 0.546], ["F", "2i", 0.3623, 0.6954, 0.2214]], "relaxed_in": "r²SCAN+rVV10", "starting_structure": "a measured one from the Crystallography Open Database"}, "ground_state": {"method": "r²SCAN+rVV10", "program": "dft", "energy_above_hull_meV_per_atom": 0, "magnetic_order": "antiferromagnetic", "kind_of_order_is_decided_in_this_method": false}, "notes_on_the_results": {"notes": ["Light that passes straight through the layers has indices of 1.501 and 1.549, which differ by 0.048.", "Where the gap without exact exchange is narrow or closed, as it is here, HSE06's electronic permittivity can be far off.", "The remaining notes are on the crystal's structure and ground state.", "Its volume ends 7% smaller than in the measured structure from which it began. The calculation leaves out thermal and zero-point expansion.", "The magnetic order is undecided, since the lowest states are too close to rank with confidence.", "The gap depends on the order: in r²SCAN+rVV10 and on the same k-points, another state, with a net moment of 1.0 μB per formula unit, has a gap that is 0.10 eV narrower."]}, "run_times": {"this_property": ["HSE06 single point (30 atoms, 24 k-points, spin-polarised): 66 s on 16 vCPUs (AMD EPYC).", "HSE06 DFPT permittivity and Born charges with their ground state (30 atoms, 24 k-points, spin-polarised): 26 min on 32 vCPUs (AMD EPYC).", "Together these used 14 vCPU-hours."]}}